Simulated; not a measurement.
{"material": "amorphous Cu₅₀Zr₂₉Au₁₁Si₁₀", "family": "amorphous metals", "design": {"base": "Cu", "second": "Zr", "second_percent": 29, "third": "Au", "third_percent": 11, "fourth": "Si", "fourth_percent": 10}, "nominal_atomic_percent": {"Au": 11.0, "Cu": 50.0, "Si": 10.0, "Zr": 29.0}, "method": "One cell of this glass, which learned potentials quenched from the melt and DFT then relaxed. One cell's values scatter about the glass's. So fast a quench leaves more disorder than a real glass has, and the composition may really crystallise or unmix. VASP then calculated the cells in r²SCAN at one k-point, without spin. A cell counts as relaxed if no force is over 0.15 eV/Å. For the moduli, our DFT code relaxed the atoms of this cell further, to a tolerance of 0.01 eV/Å, in r²SCAN at one k-point, at VASP's volume and with spin treated as in VASP. No atom moved by more than 0.03 Å. Our DFT code then relaxed the atoms again under each of six strains, at ±1%. A cell gives no moduli if an atom then moves by over 0.15 Å. One k-point is coarse for a metal, so a finer mesh could move the moduli either way. The moduli are Voigt's averages, an upper bound. Neighbours are counted within the mean of their solid-angle shells, and their means are over the atoms. The mean bond length averages each kind of bond's median. The formation energy is from the elements' crystals and molecules, whose runs had their own cutoff and k-meshes, with no correction.", "check_against_measurements": {"summary": "Against measurements on amorphous metals, this method's mean error, and its root-mean-square error in a change, were: density 3% high and 9% (31 cases); Young's modulus 9% low and 17% (58 cases, and 2 with no value). Over amorphous materials of all sorts, they were 1% high and 2% for 50 bond lengths, and 1% high and 13% for 53 coordination numbers. No formation energy or thermal conductivity was compared. Magnetisations were compared almost only for alloys rich in Fe, Co and Ni. The spins start parallel, so a dilute alloy can keep a moment here and really be no ferromagnet, as Co₄₅Y₅₅ did, with 0.12 T. Moduli for which DFT relaxed the atoms under strain, as here, weren't compared with measurements. In those that were, a learned potential proposed how the atoms shift, which relaxes them less fully, and so gives stiffer values. So this record's method is probably further below measured moduli, on average, than that comparison shows.", "properties": {"density": {"bar": "missed, with an error in a change of 9%, against a bar of 5.5% and 80% for predicting no change", "least_change_taken_as_resolved": "10%"}, "Young's modulus": {"bar": "unchecked", "least_change_taken_as_resolved": "22%"}}}, "atoms_in_the_cell": {"Au": 11, "Cu": 51, "Si": 10, "Zr": 30}, "density_g_per_cm3": 8.744, "youngs_modulus_gpa": 101.321, "mean_coordination": 11.922, "mean_bond_length_angstrom": 2.8, "formation_energy_ev_per_atom": -0.246, "bulk_modulus_gpa": 139.467, "shear_modulus_gpa": 36.739, "failures": [], "structure_from_the_learned_potential": {"cubic_cell_side_angstrom": 11.703, "positions_angstrom": {"Au": [[1.004, 2.945, 1.424], [0.259, 5.441, 0.461], [10.898, 9.145, 1.236], [5.39, 11.182, 11.489], [7.932, 3.779, 0.936], [8.483, 5.316, 9.631], [6.904, 7.367, 6.347], [6.138, 3.891, 10.534], [1.48, 1.374, 4.944], [2.981, 8.816, 6.848], [2.825, 3.908, 5.337]], "Cu": [[4.922, 7.758, 8.467], [10.629, 10.995, 7.727], [4.152, 5.303, 9.405], [8.731, 2.153, 10.175], [10.699, 7.852, 4.903], [6.435, 2.469, 2.839], [4.976, 2.417, 0.636], [10.43, 6.828, 2.486], [11.284, 2.938, 3.79], [9.046, 2.003, 2.984], [3.314, 11.26, 6.122], [6.262, 5.574, 8.268], [2.893, 11.648, 3.396], [10.309, 4.271, 2.022], [2.409, 4.31, 7.923], [10.617, 5.276, 4.506], [6.184, 1.418, 10.034], [5.122, 0.517, 2.319], [9.696, 11.567, 11.119], [5.398, 8.689, 0.489], [9.302, 11.238, 1.869], [6.6, 10.095, 1.983], [7.516, 2.376, 5.061], [10.037, 2.023, 0.764], [6.518, 8.854, 4.18], [5.723, 4.781, 1.932], [4.071, 9.974, 1.983], [7.123, 7.25, 2.03], [8.671, 8.968, 2.834], [9.466, 1.516, 7.638], [4.412, 6.944, 1.638], [10.486, 10.129, 3.772], [5.931, 6.435, 3.999], [2.052, 8.583, 9.584], [8.939, 6.24, 0.602], [3.844, 7.373, 10.74], [2.831, 1.772, 7.285], [3.151, 9.74, 11.5], [4.797, 3.569, 7.152], [2.554, 6.719, 8.163], [1.402, 10.641, 8.037], [1.746, 6.043, 10.194], [0.257, 1.049, 11.541], [0.471, 1.075, 7.357], [10.073, 4.046, 11.125], [5.405, 4.015, 4.469], [9.352, 3.548, 5.964], [10.241, 3.698, 8.55], [7.016, 4.755, 6.049], [1.641, 10.038, 2.086], [10.931, 1.255, 9.438]], "Si": [[5.944, 9.206, 9.968], [0.287, 5.583, 8.272], [0.755, 8.164, 3.356], [3.858, 5.493, 3.379], [5.366, 0.93, 7.814], [1.725, 0.871, 9.537], [4.928, 10.634, 4.124], [9.888, 9.638, 9.488], [8.467, 7.21, 4.359], [7.58, 0.435, 6.499]], "Zr": [[0.857, 3.431, 10.16], [1.236, 6.626, 5.776], [7.73, 11.261, 9.09], [3.393, 2.709, 2.858], [3.316, 4.74, 0.427], [0.263, 3.56, 6.391], [0.51, 10.309, 10.736], [8.135, 4.622, 3.599], [2.831, 0.674, 0.451], [10.692, 7.119, 10.391], [0.097, 0.491, 2.484], [6.378, 6.493, 11.202], [9.585, 6.055, 6.89], [7.946, 7.956, 8.792], [8.943, 9.582, 6.136], [7.347, 3.014, 7.962], [11.627, 8.367, 7.814], [8.256, 9.218, 0.015], [4.949, 1.469, 5.205], [3.439, 8.268, 3.975], [3.859, 2.587, 9.626], [1.184, 5.347, 3.091], [7.557, 11.532, 3.925], [1.78, 7.719, 0.772], [4.381, 6.121, 6.258], [5.761, 9.975, 6.684], [3.799, 10.814, 9.087], [7.468, 1.024, 0.719], [0.928, 10.188, 5.294], [10.226, 0.801, 5.266]]}}, "structure_relaxed_by_dft": {"cubic_cell_side_angstrom": 11.696, "positions_angstrom": {"Au": [[1.013, 2.951, 1.465], [0.316, 5.502, 0.521], [10.901, 8.935, 1.215], [5.394, 11.197, 11.46], [7.967, 3.817, 0.919], [8.45, 5.287, 9.61], [6.865, 7.352, 6.294], [6.105, 3.893, 10.56], [1.492, 1.37, 4.966], [2.954, 8.789, 6.849], [2.865, 3.852, 5.34]], "Cu": [[4.915, 7.795, 8.388], [10.619, 11.01, 7.767], [4.146, 5.25, 9.422], [8.703, 2.226, 10.194], [10.654, 7.912, 4.992], [6.439, 2.459, 2.788], [4.965, 2.335, 0.604], [10.423, 6.795, 2.656], [11.13, 2.979, 3.866], [9.048, 1.997, 2.942], [3.284, 11.205, 6.049], [6.216, 5.612, 8.251], [2.904, 11.584, 3.418], [10.335, 4.292, 2.001], [2.437, 4.283, 7.921], [10.588, 5.329, 4.59], [6.22, 1.434, 10.012], [5.115, 0.473, 2.285], [9.622, 11.621, 10.961], [5.387, 8.681, 0.507], [9.381, 11.187, 1.736], [6.581, 10.1, 1.961], [7.52, 2.389, 5.0], [10.04, 2.024, 0.741], [6.556, 8.839, 4.158], [5.736, 4.739, 1.907], [3.958, 9.922, 1.938], [7.137, 7.283, 2.04], [8.685, 8.99, 2.799], [9.438, 1.513, 7.696], [4.5, 6.906, 1.642], [10.473, 10.165, 3.759], [5.938, 6.422, 3.951], [2.077, 8.569, 9.521], [9.029, 6.297, 0.715], [3.928, 7.349, 10.664], [2.864, 1.69, 7.313], [3.221, 9.715, 11.357], [4.791, 3.534, 7.173], [2.614, 6.655, 8.152], [1.372, 10.658, 8.051], [1.704, 6.164, 10.209], [0.237, 0.988, 11.596], [0.467, 1.127, 7.419], [10.105, 4.109, 11.129], [5.44, 3.987, 4.439], [9.352, 3.554, 5.97], [10.259, 3.679, 8.521], [6.991, 4.751, 6.035], [1.507, 10.041, 2.197], [10.941, 1.371, 9.478]], "Si": [[5.885, 9.198, 9.994], [0.279, 5.557, 8.309], [0.726, 8.133, 3.411], [3.888, 5.423, 3.303], [5.395, 0.992, 7.782], [1.664, 0.829, 9.6], [4.976, 10.583, 4.035], [9.852, 9.63, 9.46], [8.475, 7.234, 4.353], [7.558, 0.502, 6.443]], "Zr": [[0.885, 3.48, 10.173], [1.188, 6.668, 5.819], [7.673, 11.265, 8.997], [3.431, 2.658, 2.838], [3.297, 4.709, 0.416], [0.287, 3.58, 6.385], [0.478, 10.242, 10.779], [8.168, 4.617, 3.581], [2.772, 0.57, 0.491], [10.658, 7.108, 10.369], [0.075, 0.573, 2.57], [6.474, 6.485, 11.251], [9.527, 6.049, 6.951], [7.885, 7.983, 8.753], [8.891, 9.629, 6.178], [7.337, 3.046, 7.955], [11.575, 8.343, 7.783], [8.249, 9.23, 11.66], [4.932, 1.428, 5.172], [3.397, 8.233, 3.959], [3.818, 2.509, 9.68], [1.214, 5.32, 3.183], [7.621, 11.536, 3.865], [1.951, 7.761, 0.827], [4.361, 6.072, 6.159], [5.756, 10.038, 6.613], [3.813, 10.866, 8.995], [7.463, 1.018, 0.722], [0.879, 10.188, 5.306], [10.221, 0.808, 5.338]]}}, "run_times": ["tight r²SCAN relaxation in our DFT code, 6 runs (98 to 102 atoms): 39 to 103 s each on 16 vCPUs (AMD EPYC, Intel Xeon).", "r²SCAN relaxations in our DFT code at a strain of each sign, 28 runs (98 to 102 atoms): 64 to 137 s each on 16 vCPUs (AMD EPYC, Intel Xeon)."]}